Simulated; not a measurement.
{"formula": "Sr3Fe2O5", "space_group": "Cmmm", "property": "electronic permittivity and Born charges", "method": {"name": "HSE06 perturbation theory, with the ions held, on the structure from r²SCAN+U (U = 2.5 eV on Fe), in its magnetic order and averaged over that order's domains", "program": "dft", "known_error": "In our tests of HSE06 on 15 magnetic insulators, beside four in which it gave no value or didn't finish, the electronic permittivity was typically 6% from the measured one, and no crystal's mean error was much over 10%, except in two compounds of Eu, whose values were 20 and 51% too high."}, "notes": ["The indices and the reflectance, at normal incidence, hold well below the gap and above the vibrations, and the polarisability is by Clausius and Mossotti's relation. A single permittivity is a mean over directions, and the single index and the reflectance follow from the mean electronic permittivity. The principal indices are listed lowest first, and the birefringence is their spread.", "Tensors have x along a and y in the plane of a and b, and a Born tensor is that of the atom at its site's listed position, with a row for each direction of the field. An element's sites are numbered in the structure's order.", "The remaining notes are on the crystal's structure and ground state.", "A real form can lie above another if it is made at high pressure or temperature. DFT can also misrank two forms, as r²SCAN puts rutile above anatase, and hcp Co above bcc.", "In our tests on oxides, the gap in r²SCAN with a U missed measured ones by 0.5 eV on average, and was about as often too wide as too narrow.", "r²SCAN+U can choose the wrong magnetic order, or give one to a crystal that really has none."], "caution": "Some of these results are doubtful; see the notes after them.", "values": {"electronic_permittivity": 4.53, "refractive_index": 2.13, "principal_refractive_indices": [2.026, 2.063, 2.289], "birefringence": 0.263, "reflectance_below_the_gap": 0.13, "electronic_polarisability_Å3_per_formula_unit": 18.3, "electronic_permittivity_tensor": [[4.25, 0, 0], [0, 4.1, 0], [0, 0, 5.24]], "born_charges_e": [{"site": "Sr1", "mean": 2.48, "tensor": [[2.34, 0, 0], [0, 2.2, 0], [0, 0, 2.89]]}, {"site": "Sr2", "mean": 2.57, "tensor": [[2.44, 0, 0], [0, 2.46, 0], [0, 0, 2.81]]}, {"site": "Fe", "mean": 2.04, "tensor": [[2.94, 0, 0], [0, 2.77, 0], [0, 0, 0.41]]}, {"site": "O1", "mean": -2.27, "tensor": [[-2.15, 0, 0], [0, -3.0, 0], [0, 0, -1.66]]}, {"site": "O2", "mean": -2.31, "tensor": [[-3.18, 0, 0], [0, -2.04, 0], [0, 0, -1.72]]}, {"site": "O3", "mean": -2.4, "tensor": [[-2.29, 0, 0], [0, -2.79, 0], [0, 0, -2.11]]}]}, "structure": {"cell": {"a": 4.047, "b": 20.872, "c": 3.361}, "sites": [["Sr", "2a", 0, 0, 0], ["Sr", "4i", 0, 0.1878, 0], ["Fe", "4j", 0, 0.4035, 0.5], ["O", "2c", 0.5, 0, 0.5], ["O", "4j", 0, 0.0958, 0.5], ["O", "4j", 0, 0.3083, 0.5]], "relaxed_in": "r²SCAN+U (U = 2.5 eV on Fe)", "starting_structure": "a calculated one from the Materials Project"}, "ground_state": {"method": "r²SCAN+U", "program": "dft", "energy_above_hull_meV_per_atom": 88, "magnetic_order": "antiferromagnetic"}, "notes_on_the_results": {"notes": ["The field's k-mesh was a little too coarse. So HSE06's response is corrected by half of the change that PBEsol+U shows from that mesh to a converged one, since HSE06's electronic permittivity changed by about that share in our tests. Uncorrected, the mean electronic permittivity is 4.47.", "Where the gap without exact exchange is narrow or closed, as it is here, HSE06's electronic permittivity can be far off.", "The structure's stability wasn't tested in HSE06. In r²SCAN+U a vibration at Γ is imaginary, at 60i cm⁻¹.", "The remaining notes are on the crystal's structure and ground state.", "Another structure of this formula, one from the Materials Project in space group Immm, lies 73 meV per atom below the crystal.", "The lowest calculated mixture of competing phases rests on the fitted energy of Fe, with which that metal's compounds are usually off by 0.1 eV for each of its atoms, and seldom by over 0.3. Alloys and other metal-rich compounds of Fe are left out in r²SCAN+U, and one of them might lower the mixture."]}, "run_times": {"this_property": ["HSE06 single point (20 atoms, 16 k-points, spin-polarised): 2.0 min on 16 vCPUs (AMD EPYC).", "HSE06 DFPT permittivity and Born charges with their ground state (20 atoms, 16 k-points, spin-polarised): 22 min on 32 vCPUs (AMD EPYC).", "PBEsol+U single point, 4 runs (20 atoms, spin-polarised): from 9 s (24 k-points, light settings) to 17 s (36 k-points) on 4 vCPUs (AMD EPYC), summing to 51 s.", "PBEsol+U single point (20 atoms, 147 k-points, spin-polarised): 13 s on 16 vCPUs (AMD EPYC).", "PBEsol+U search for the lowest filling of the orbitals, 2 runs (20 atoms, 9 k-points, spin-polarised, light settings): 4 to 6 s each on 4 vCPUs (AMD EPYC).", "PBEsol+U single point with band energies, 2 runs (20 atoms, 147 k-points, spin-polarised): 15 s (bands at 25 k-points) and 25 s (bands at 78 k-points) on 16 vCPUs (AMD EPYC).", "PBEsol+U DFPT permittivity and Born charges with their ground state (20 atoms, 16 k-points, spin-polarised): 88 s on 16 vCPUs (AMD EPYC).", "PBEsol+U DFPT permittivity and Born charges with their ground state (20 atoms, 96 k-points, 384-point k-mesh for the field's response in a reduced basis, spin-polarised): 8.8 min on 32 vCPUs (AMD EPYC).", "Together these used 18 vCPU-hours."]}}